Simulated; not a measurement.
{"series": "Al(CH3CH(CH2)CH3)3Cl* + TiCl3* → Al(CH3CH(CH2)CH3)2Cl* + Ti(CH3CH(CH2)CH3)Cl3* (CH3CH(CH2)CH3 is isobutyl, C4H9), on the clean faces of conductors", "what_changes": "the face", "about": "These values are gathered from the members' own records, and the series may have further members that aren't given here. A pair of members is compared in the methods that have both. The methods disagree on it if two put it in opposite orders, each by more than any stated margin, and it's otherwise too close to tell if one is within that margin. Signs are counted likewise. A percentage is null where the mean size is within the margin. Agreement between methods doesn't show that they're right.", "quantities": [{"quantity": "the reaction's energy, in eV", "methods_and_checks": ["Plane-wave PAW DFT. rev-vdW-DF2 made the structures and vibrations, from starts that learned potentials proposed, and r²SCAN+rVV10, optB88-vdW and RPBE are single points on those structures. optB88-vdW is close kin to rev-vdW-DF2, so their agreement shows little, and RPBE has no dispersion, so it binds large fragments too weakly. A star marks what is adsorbed. Each fragment is alone in its cell on a clean face, where a film that grows is crowded and rough. Energies are electronic, with no zero-point energy unless they say so. Against 9 binding energies of H, O and small molecules on Ru, Rh and Ir, derived from measurements, the mean absolute error was 0.33 eV (29% of the mean size) in rev-vdW-DF2, 0.49 (43%) in r²SCAN+rVV10, 0.33 (29%) in optB88-vdW and 0.29 (25%) in RPBE. In rev-vdW-DF2, all of them were too strong. RPBE's error is mostly that of NH₃ and two alkanes, which it binds too weakly or not at all. In rev-vdW-DF2, 7 differences between them of over 0.2 eV (0.61 on average) were 25% off, and 100% had the right sign. So rev-vdW-DF2 missed our pass mark (0.2 eV and 25%, with differences under 50% off and 85% right in sign). Trends between faces are barely tested. No measured case had a halogen, a precursor or a large ligand, or was on Mo or a compound. In all 26 whole reactions that were checked against tabulated enthalpies (of metal halides, carbonyls and RuO₄), all four methods put the way from the gaseous precursor to the film too far uphill, by a mean 1.6 to 1.9 eV a molecule (47% to 57% of the mean size). Their spread doesn't show this error, and how it's shared among the steps is unknown."], "members": [{"member": "Al₃Ti(110)", "note": "TiCl3* has a moment in r²SCAN+rVV10 that differs from rev-vdW-DF2's by over 2 μB, so that energy may include the slab's own magnetism.", "rev-vdW-DF2": -0.66, "r²SCAN+rVV10": -0.68, "optB88-vdW": -0.47, "RPBE": -0.15}, {"member": "γ-TiAl(110)", "note": "TiCl3* has a moment, but r²SCAN+rVV10 would make the whole slab a magnet. So that method ran without spin, and its energy includes rev-vdW-DF2's change with spin, of -0.01 eV. TiCl3* has a moment in RPBE that differs from rev-vdW-DF2's by over 2 μB, so that energy may include the slab's own magnetism.", "rev-vdW-DF2": -0.66, "r²SCAN+rVV10": -0.83, "optB88-vdW": -0.48, "RPBE": -0.24}], "agreement": {"margin": 0.05, "all methods but RPBE": {"on_each_member's_sign": {"agree": 2, "disagree": 0}, "on_each_pair's_order": {"agree": 0, "disagree": 0, "too_close_to_tell": 1}}, "all methods": {"on_each_member's_sign": {"agree": 2, "disagree": 0}, "on_each_pair's_order": {"agree": 0, "disagree": 0, "too_close_to_tell": 1}}, "r²SCAN+rVV10 against rev-vdW-DF2": {"on_each_member's_sign": {"agree": 2, "disagree": 0}, "on_each_pair's_order": {"agree": 0, "disagree": 0, "too_close_to_tell": 1}, "mean_difference": -0.095, "mean_absolute_difference_as_percent_of_the_mean_size": 14.4, "mean_absolute_difference_in_changes_between_members_as_percent_of_their_mean_size": null}, "optB88-vdW against rev-vdW-DF2": {"on_each_member's_sign": {"agree": 2, "disagree": 0}, "on_each_pair's_order": {"agree": 0, "disagree": 0, "too_close_to_tell": 1}, "mean_difference": 0.185, "mean_absolute_difference_as_percent_of_the_mean_size": 28.0, "mean_absolute_difference_in_changes_between_members_as_percent_of_their_mean_size": null}, "RPBE against rev-vdW-DF2": {"on_each_member's_sign": {"agree": 2, "disagree": 0}, "on_each_pair's_order": {"agree": 0, "disagree": 0, "too_close_to_tell": 1}, "mean_difference": 0.465, "mean_absolute_difference_as_percent_of_the_mean_size": 70.5, "mean_absolute_difference_in_changes_between_members_as_percent_of_their_mean_size": null}}}, {"quantity": "the barrier, as the rise from the reactants to the highest of them, the top and the products, in eV", "methods_and_checks": ["Plane-wave PAW DFT. rev-vdW-DF2 made the structures and vibrations, from starts that learned potentials proposed, and r²SCAN+rVV10, optB88-vdW and RPBE are single points on those structures. optB88-vdW is close kin to rev-vdW-DF2, so their agreement shows little, and RPBE has no dispersion, so it binds large fragments too weakly. A star marks what is adsorbed. Each fragment is alone in its cell on a clean face, where a film that grows is crowded and rough. Energies are electronic, with no zero-point energy unless they say so. Against 15 barriers of small molecules on Ru, Rh, Ir and NiAl, derived from measurements (three are those of functionals that match molecular beams, one of them RPBE), the mean absolute error was 0.41 eV (46% of the mean size) in rev-vdW-DF2, 0.50 (55%) in r²SCAN+rVV10, 0.35 (39%) in optB88-vdW and 0.16 (18%) in RPBE. On average rev-vdW-DF2 put the 7 from the gas 0.56 eV (77%) too low, the 5 splittings on the surface 0.29 eV (31%) too low and the 3 recombinations 0.28 eV (22%) too high. In rev-vdW-DF2, 29 differences between them of over 0.2 eV (0.87 on average) were 58% off, and 86% had the right sign. So rev-vdW-DF2 missed our pass mark (0.2 eV and 25%, with differences under 50% off and 85% right in sign). RPBE met it. Trends between faces are barely tested. No measured case had a halogen, a precursor or a large ligand, or was on Mo or a silicide. In all 26 whole reactions that were checked against tabulated enthalpies (of metal halides, carbonyls and RuO₄), all four methods put the way from the gaseous precursor to the film too far uphill, by a mean 1.6 to 1.9 eV a molecule (47% to 57% of the mean size). Their spread doesn't show this error, and how it's shared among the steps is unknown."], "members": [{"member": "Al₃Ti(110)", "note": "On the lowest proposed path DFT couldn't converge this step's saddle, so the barrier is only an estimate, which may be too high or too low. TiCl3* has a moment in r²SCAN+rVV10 that differs from rev-vdW-DF2's by over 2 μB, so that energy may include the slab's own magnetism.", "rev-vdW-DF2": 0.68, "r²SCAN+rVV10": 0.76, "optB88-vdW": 0.65, "RPBE": 0.92}, {"member": "γ-TiAl(110)", "note": "TiCl3* has a moment, but r²SCAN+rVV10 would make the whole slab a magnet. So that method ran without spin, and its energy includes rev-vdW-DF2's change with spin, of -0.01 eV. TiCl3* has a moment in RPBE that differs from rev-vdW-DF2's by over 2 μB, so that energy may include the slab's own magnetism.", "rev-vdW-DF2": 0.59, "r²SCAN+rVV10": 0.58, "optB88-vdW": 0.6, "RPBE": 0.81}], "agreement": {"margin": 0.05, "all methods but RPBE": {"on_each_member's_sign": {"agree": 2, "disagree": 0}, "on_each_pair's_order": {"agree": 0, "disagree": 0, "too_close_to_tell": 1}}, "all methods": {"on_each_member's_sign": {"agree": 2, "disagree": 0}, "on_each_pair's_order": {"agree": 0, "disagree": 0, "too_close_to_tell": 1}}, "r²SCAN+rVV10 against rev-vdW-DF2": {"on_each_member's_sign": {"agree": 2, "disagree": 0}, "on_each_pair's_order": {"agree": 1, "disagree": 0}, "mean_difference": 0.035, "mean_absolute_difference_as_percent_of_the_mean_size": 7.1, "mean_absolute_difference_in_changes_between_members_as_percent_of_their_mean_size": 100.0}, "optB88-vdW against rev-vdW-DF2": {"on_each_member's_sign": {"agree": 2, "disagree": 0}, "on_each_pair's_order": {"agree": 0, "disagree": 0, "too_close_to_tell": 1}, "mean_difference": -0.01, "mean_absolute_difference_as_percent_of_the_mean_size": 3.1, "mean_absolute_difference_in_changes_between_members_as_percent_of_their_mean_size": 44.4}, "RPBE against rev-vdW-DF2": {"on_each_member's_sign": {"agree": 2, "disagree": 0}, "on_each_pair's_order": {"agree": 1, "disagree": 0}, "mean_difference": 0.23, "mean_absolute_difference_as_percent_of_the_mean_size": 36.2, "mean_absolute_difference_in_changes_between_members_as_percent_of_their_mean_size": 22.2}}}]}